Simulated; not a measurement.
{"formula": "K2NaMnBr5", "space_group": "Cmc2_1", "property": "relaxed structure and formation energy", "method": {"name": "r²SCAN+U+rVV10 (U = 1.7 eV on Mn)", "program": "dft", "known_error": "On oxides and halides with a U in our tests, it missed measured formation enthalpies by 0.03 eV per atom and volumes by 2% on average. Its competing phases and elements may have used any of our builds. Put on one zero, their energies agreed within 0.13 meV per atom in nine of ten, but about one magnetic run in fifty ended in another state."}, "notes": ["A learned potential took the relaxation's first steps, and DFT finished it. No distortion of lower symmetry was looked for, except any that an order of spins or orbitals brings, so the crystal may be unstable against one.", "The hull is built from a list of measured and predicted phases of these elements, in the same method. Most of those were relaxed by a learned potential and then loosely by DFT, which in a few left the potential's cell as it was.", "The energies of the metals with a U, and of O₂, F₂ and Cl₂, each have a shift that is fitted to measured formation enthalpies.", "A label such as K1 counts that element's sites, in the structure's order.", "The formation energy is relative to bcc K, bcc Na, Mn's fitted energy and solid Br₂.", "Our list of phases has no other structure of this formula, so none was compared.", "Its gap is called direct or indirect in the zone of the magnetic cell, which is twice as large as the crystal's primitive cell and folds its bands.", "In our tests on five chlorides and bromides, the gap in r²SCAN with a U was up to 1.5 eV too narrow.", "r²SCAN+U+rVV10 can choose the wrong magnetic order, or give one to a crystal that really has none."], "caution": "Some of these results are doubtful; see the notes after them.", "values": {"formation_energy_eV_per_atom": -1.686, "energy_above_hull_meV_per_atom": 29, "band_gap_eV": 4.09, "gap_is_direct": false, "least_direct_gap_eV": 4.12, "density_g_per_cm3": 3.45, "volume_Å3_per_atom": 29.7, "magnetic_order": "antiferromagnetic", "kind_of_order_is_decided_in_this_method": true, "net_moment_μB_per_formula_unit": 0.0, "dimensions_of_bonding": 3, "is_polar": true, "nearest_neighbours_Å": {"Mn–Br": 2.52, "Na–Br": 2.88, "K–Br": 3.14}, "neighbours": {"K1": "8 Br at 3.14 to 3.54 Å", "K2": "7 Br at 3.22 to 3.40 Å [1 more Br at 4.11 Å]", "Na": "6 Br (2 at 2.88 and 4 at 3.01 Å) [NaBr₆ octahedron, angles 79 to 101°]", "Mn": "5 Br at 2.52 to 2.78 Å [MnBr₅ trigonal bipyramid]", "Br1": "2 Mn at 2.59 Å (113° apart), 1 Na at 3.01 Å and 1 K at 3.48 Å", "Br2": "2 Na at 2.88 Å and 3 K (1 at 3.14 and 2 at 3.22 Å)", "Br3": "1 Mn at 2.73 Å, 2 Na at 3.01 Å and 3 K (1 at 3.37 and 2 at 3.54 Å)", "Br4": "1 Mn at 2.78 Å, 1 Na at 3.01 Å and 4 K (2 at 3.39 and 2 at 3.40 Å)", "Br5": "1 Mn at 2.52 Å and 4 K (2 at 3.31 and 2 at 3.33 Å)"}, "lowest_mixture_of_other_formulas": [{"formula": "K3NaMnBr6", "space_group": "R-3c", "share_of_atoms": 0.611, "formation_energy_eV_per_atom": -1.766, "structure_is_by_analogy": true}, {"formula": "KMnBr3", "space_group": "Pnma", "share_of_atoms": 0.278, "formation_energy_eV_per_atom": -1.572, "structure_is_from": "the Materials Project"}, {"formula": "NaBr", "space_group": "Fm-3m", "share_of_atoms": 0.111, "formation_energy_eV_per_atom": -1.8, "structure_is_from": "the Materials Project"}], "energy_above_that_mixture_meV_per_atom": 29}, "structure": {"cell": {"a": 4.324, "b": 18.082, "c": 13.677}, "sites": [["K", "4a", 0, 0.1103, 0], ["K", "4a", 0, 0.151, 0.3781], ["Na", "4a", 0, 0.2127, 0.6686], ["Mn", "4a", 0, 0.4734, 0.2458], ["Br", "4a", 0, 0.0474, 0.6454], ["Br", "4a", 0, 0.2828, 0.0295], ["Br", "4a", 0, 0.3306, 0.3109], ["Br", "4a", 0, 0.3785, 0.6906], ["Br", "4a", 0, 0.5147, 0.4217]], "relaxed_in": "r²SCAN+U+rVV10 (U = 1.7 eV on Mn)", "before_relaxation": {"source": "a calculated one from the Alexandria database", "space_group": "Cmc2_1", "cell": {"a": 4.365, "b": 19.909, "c": 13.79}, "sites": [["K", "4a", 0, 0.1286, 0], ["K", "4a", 0, 0.1337, 0.356], ["Na", "4a", 0, 0.2129, 0.6464], ["Mn", "4a", 0, 0.4404, 0.2504], ["Br", "4a", 0, 0.0425, 0.6548], ["Br", "4a", 0, 0.2969, 0.0077], ["Br", "4a", 0, 0.3199, 0.3023], ["Br", "4a", 0, 0.3567, 0.6754], ["Br", "4a", 0, 0.4999, 0.4071]]}}, "notes_on_the_results": {"notes": ["The crystal's relaxation moved far from the starting structure.", "Through its 6 Br, Na shares edges with 2 Na and 2 Mn, and a corner with 1 Mn. Through its 5 Br, Mn shares edges with 2 Na, and corners with 1 Na and 2 Mn (Mn–Br–Mn 113°). That count leaves out K.", "Occupations of the d shells' natural orbitals, out of 1 for each spin, with U = 1.7 eV on Mn: Mn, majority 1.00 × 5 and minority 0.10, 0.06 × 2, 0.03, 0.02."]}, "run_times": {"relaxation_and_ground_state": ["The learned potential PET-OMat, first guess at the structure, which DFT may not use (18 atoms): 11 s on 4 vCPUs (AMD EPYC).", "r²SCAN+U+rVV10 single point, 5 runs (18 atoms, spin-polarised): from 47 s (20 k-points, light settings) to 62 s (20 k-points) on 4 vCPUs (Intel Xeon), summing to 4.2 min.", "r²SCAN+U+rVV10 single point, 16 runs (spin-polarised): from 11 s (36 atoms, 10 k-points, light settings) to 1.9 min (36 atoms, 40 k-points) on 16 vCPUs, summing to 7.5 min.", "r²SCAN+U+rVV10 relaxation, 2 runs (18 atoms, 20 k-points, spin-polarised): 15 s (2 steps) and 43 s (8 steps) on 16 vCPUs (Intel Xeon).", "r²SCAN+U+rVV10 single point with band energies, 3 runs (36 atoms, 40 k-points, spin-polarised): from 1.8 min (bands at 14 k-points) to 4.1 min (bands at 65 k-points) on 16 vCPUs (Intel Xeon), summing to 8.8 min.", "Together these used 4.9 vCPU-hours."]}}